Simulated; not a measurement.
{"material": "ZnO with Mg on 50% of the cation sites, as a (0001) film at +3% biaxial strain", "series": ["ZnO with n Mg on cation sites, in a cell of 48 formula units, as a film at +3% strain: the number n changes", "ZnO with 24 Mg on cation sites, in a cell of 48 formula units, as a film: the strain changes"], "method": "Plane-wave PAW DFT in our DFT code, with static nuclei, in a neutral periodic cell of 48 formula units, Zn24Mg24O48. Structures were searched with the learned potential PET-MAD, which also proposed the steps, and relaxed on r²SCAN+rVV10's forces at the k-point (¼, ¼, ¼). Values in r²SCAN, PBEsol and LDA are each relaxed again in that functional, on its own lattice, and HSE06's are single points on the r²SCAN+rVV10 structures. Energies, gaps and charges are taken on four k-points that include Γ, after a search for lower electronic states, which also tries spin in the main method, and in the others if the gap is narrow. A gap is between the last filled and the first empty level there, a defect's included. The smooth cutoff is centred at 570 eV, or 510 eV in HSE06. The film is a bulk cell with no surfaces, whose plane is held at this strain from the same composition's stress-free wurtzite phase (positive is tensile). Its height is free. The cations are in one fixed quasi-random arrangement. Coordinations are Hoppe's effective ones, with their weighted bond lengths. The layered structure is the wurtzite's own cell, relaxed with each column's mean buckling held at zero, so it needn't be a minimum. Two cells' levels are lined up by the mean electrostatic potential at their O atoms. There is no vibrational, surface or interface energy.", "known_errors": ["The checks against measurements give mean differences, for r²SCAN+rVV10 unless another method is named. Our marks were set beforehand. A value's is in brackets, and changes between compositions or stresses have to be within 50% of their size, with 80% going the right way.", "The lattice constant a, against AlScN and GaScN films: 0.8% off on 13 values (mark 1%); the changes are 31% off; 9 of 9 go the right way. This met our marks.", "The ratio c/a, against AlScN, AlBN, GaScN and ZnMgO films: 0.9% off on 20 values (mark 1.5%); the changes are 33% off; 12 of 12 go the right way. This met our marks.", "The HSE06 gap, against AlScN, AlBN, AlYN and ZnMgO films: 12% off on 13 values (mark 10%); the changes are 39% off; 7 of 8 go the right way. This missed our marks.", "The dopant's share past which rock salt is lower than wurtzite, against where it first appears in films: 33% off on 4 values (mark 25%). This missed our marks. It's 49% against 35 to 40% in AlScN, 37% against 58% in ZnMgO, and 19% against 30% in AlCrN.", "Other dopants weren't checked, nor the effects of vacancies or strain.", "VASP's r²SCAN+rVV10 differs by 1% on 7 energies (of 339 meV per formula unit on average).", "In undoped crystals, on 33 energies (of 350 meV per formula unit on average), the differences from the RPA are 3% for r²SCAN+rVV10, 5% for r²SCAN, 9% for PBEsol, 6% for LDA and 4% for HSE06.", "A doped cell's stress-free phases are searched twice, the second time harder. So a lower form may remain.", "Another quasi-random arrangement of the dopants changed 36 energies between phases by 5% on average, and 27 meV per formula unit at most."], "energy_over_the_wurtzite_phase_meV_per_formula_unit": {"layered hexagonal (held flat)": {"r²SCAN+rVV10": 23.6, "r²SCAN": 32.7, "PBEsol": 33.6, "LDA": 28.6, "HSE06": 56.5, "methods_agree_on_the_sign": "yes"}}, "lowest_of_these": {"r²SCAN+rVV10": "wurtzite", "r²SCAN": "wurtzite", "PBEsol": "wurtzite", "LDA": "wurtzite", "HSE06": "wurtzite"}, "changes": {"from": "ZnO with Mg on 50% of the cation sites, as a (0001) film at 0% biaxial strain", "the layered hexagonal (held flat) phase's energy over the wurtzite phase's, in meV per formula unit": {"r²SCAN+rVV10": -147.2, "r²SCAN": -144.6, "PBEsol": -137.2, "LDA": -148.6, "HSE06": -150.2, "methods_agree_on_the_sign": "yes"}, "the wurtzite phase's gap, in eV": {"r²SCAN+rVV10": -0.02, "r²SCAN": -0.05, "PBEsol": -0.05, "LDA": -0.02, "HSE06": -0.09, "methods_agree_on_the_sign": "too close to tell"}, "the wurtzite phase's last filled and first empty levels, in eV": {"HSE06": [0.01, -0.08]}}, "phases": {"wurtzite": {"search": "PET-MAD relaxed 17 starts, of which 17 kept this phase, and r²SCAN+rVV10 refined 1.", "r²SCAN+rVV10": {"a_A": 3.345, "c_A": 4.89, "c_over_a": 1.462, "mean_u": 0.4091, "least_and_most_buckling_of_a_column_A": [0.44, 0.45], "volume_per_cation_site_A3": 23.69, "by_element": {"Zn": {"coordination": 4.0, "bond_A": 1.99, "bader_charge_e": 1.27}, "Mg": {"coordination": 4.0, "bond_A": 1.983, "bader_charge_e": 1.74}, "O": {"coordination": 4.0, "bond_A": 1.987, "bader_charge_e": -1.51}}, "mean_stress_in_the_plane_GPa": 4.3}, "r²SCAN": {"a_A": 3.352, "c_A": 4.932}, "PBEsol": {"a_A": 3.352, "c_A": 4.932}, "LDA": {"a_A": 3.312, "c_A": 4.854}, "gap_eV": {"r²SCAN+rVV10": 2.42, "r²SCAN": 2.43, "PBEsol": 1.81, "LDA": 1.96, "HSE06": 3.62}}, "layered hexagonal (held flat)": {"r²SCAN+rVV10": {"a_A": 3.345, "c_A": 4.427, "c_over_a": 1.324, "mean_u": 0.5, "least_and_most_buckling_of_a_column_A": [0.0, 0.0], "volume_per_cation_site_A3": 21.44, "by_element": {"Zn": {"coordination": 4.1, "bond_A": 1.977, "bader_charge_e": 1.29}, "Mg": {"coordination": 4.4, "bond_A": 1.984, "bader_charge_e": 1.74}, "O": {"coordination": 4.3, "bond_A": 1.981, "bader_charge_e": -1.52}}, "mean_stress_in_the_plane_GPa": -9.9}, "r²SCAN": {"a_A": 3.352, "c_A": 4.447}, "PBEsol": {"a_A": 3.352, "c_A": 4.46}, "LDA": {"a_A": 3.312, "c_A": 4.394}, "gap_eV": {"r²SCAN+rVV10": 2.49, "r²SCAN": 2.53, "PBEsol": 1.91, "LDA": 2.05, "HSE06": 3.76}, "last_filled_and_first_empty_levels'_shifts_from_the_wurtzite_phase_eV": {"HSE06": [0.32, 0.47]}}}, "r²SCAN+rVV10_structure_of_the_wurtzite_phase": {"cell_A": [[10.034, 0.0, 0.0], [0.0, 11.586, 0.0], [0.0, 0.0, 9.78]], "fractional_positions": {"Zn": "0.9975 0.9968 0.0000; 0.1704 0.2483 0.0003; 0.0022 0.0021 0.5000; 0.1631 0.2525 0.4993; 0.9998 0.1674 0.7531; 0.1691 0.4153 0.7542; 0.9991 0.6646 0.2495; 0.9995 0.4976 0.5031; 0.0015 0.6669 0.7500; 0.3341 0.1694 0.2545; 0.5003 0.4159 0.2543; 0.5034 0.2498 0.5030; 0.5022 0.9169 0.2498; 0.4975 0.9175 0.7514; 0.8320 0.2498 0.0014; 0.6642 0.0013 0.5023; 0.8334 0.2493 0.4993; 0.6669 0.1676 0.7539; 0.8318 0.4161 0.7519; 0.6633 0.4989 0.0010; 0.8325 0.9152 0.2549; 0.6706 0.5017 0.4986; 0.8324 0.7460 0.5018; 0.6675 0.6663 0.7550", "Mg": "0.9989 0.1658 0.2451; 0.1659 0.4164 0.2458; 0.9998 0.5002 0.9957; 0.1659 0.7492 0.0015; 0.1640 0.9165 0.2498; 0.1648 0.7497 0.4994; 0.1660 0.9178 0.7515; 0.3335 0.0025 0.0028; 0.4984 0.2524 0.9972; 0.3338 0.9999 0.4975; 0.3330 0.1663 0.7450; 0.5018 0.4181 0.7451; 0.3366 0.5005 0.0015; 0.4983 0.7514 0.9991; 0.3340 0.6671 0.2525; 0.3310 0.4999 0.4995; 0.5023 0.7501 0.5015; 0.3316 0.6663 0.7502; 0.6685 0.9981 0.9969; 0.6663 0.1661 0.2466; 0.8332 0.4165 0.2472; 0.8365 0.7509 0.9970; 0.6675 0.6673 0.2455; 0.8343 0.9182 0.7433", "O": "0.9979 0.9986 0.2049; 0.1670 0.2490 0.2050; 0.9995 0.1670 0.4488; 0.1657 0.4177 0.4493; 0.0013 0.0019 0.7043; 0.1654 0.2505 0.7041; 0.0002 0.1662 0.9589; 0.1689 0.4168 0.9601; 0.9993 0.4992 0.1987; 0.1672 0.7496 0.2059; 0.9993 0.6644 0.4553; 0.1670 0.9161 0.4532; 0.0009 0.4984 0.7095; 0.1669 0.7516 0.7034; 0.0013 0.6665 0.9539; 0.1681 0.9164 0.9562; 0.3323 0.0013 0.2075; 0.4995 0.2507 0.2010; 0.3336 0.1683 0.4610; 0.5004 0.4173 0.4611; 0.3316 0.9996 0.7015; 0.5010 0.2505 0.7084; 0.3346 0.1664 0.9483; 0.4993 0.4175 0.9480; 0.3342 0.5005 0.2061; 0.4993 0.7499 0.2035; 0.3338 0.6674 0.4567; 0.5003 0.9163 0.4549; 0.3331 0.5002 0.7033; 0.5002 0.7491 0.7060; 0.3326 0.6667 0.9543; 0.4987 0.9178 0.9559; 0.6683 0.9991 0.2007; 0.8327 0.2500 0.2053; 0.6666 0.1662 0.4500; 0.8343 0.4159 0.4509; 0.6654 0.0012 0.7080; 0.8331 0.2499 0.7041; 0.6653 0.1662 0.9595; 0.8320 0.4166 0.9569; 0.6656 0.4995 0.2058; 0.8344 0.7505 0.2006; 0.6665 0.6671 0.4489; 0.8328 0.9158 0.4621; 0.6686 0.5016 0.7033; 0.8333 0.7495 0.7075; 0.6667 0.6676 0.9607; 0.8332 0.9158 0.9463"}}, "run_times": ["one phase's search with PET-MAD, and its r²SCAN+rVV10 relaxations in our DFT code (96 atoms): 93 s on 4 vCPUs (AMD EPYC).", "one phase's search with PET-MAD, and its r²SCAN+rVV10 relaxations in our DFT code (96 atoms): 87 s on 8 vCPUs (AMD EPYC).", "one phase's r²SCAN+rVV10 relaxations in our DFT code as a clamped film, with starts and steps from PET-MAD (96 atoms): 111 s on 8 vCPUs (AMD EPYC).", "one route's r²SCAN+rVV10 relaxations and elastic bands in our DFT code, with starts and steps from PET-MAD (96 atoms): 1,050 s on 8 vCPUs (Intel Xeon).", "r²SCAN+rVV10 single points in our DFT code, with a search for lower electronic states and Bader charges (96 atoms): 483 s on 8 vCPUs (Intel Xeon).", "the phases, bands and saddle relaxed again in r²SCAN, in our DFT code, with steps from PET-MAD (96 atoms): 441 s on 8 vCPUs (AMD EPYC).", "r²SCAN single points in our DFT code, with a search for lower electronic states (96 atoms): 84 s on 8 vCPUs (Intel Xeon).", "the phases, bands and saddle relaxed again in PBEsol, in our DFT code, with steps from PET-MAD (96 atoms): 644 s on 8 vCPUs (AMD EPYC).", "PBEsol single points in our DFT code, with a search for lower electronic states (96 atoms): 266 s on 8 vCPUs (Intel Xeon).", "the phases, bands and saddle relaxed again in LDA, in our DFT code, with steps from PET-MAD (96 atoms): 390 s on 8 vCPUs (Intel Xeon).", "LDA single points in our DFT code, with a search for lower electronic states (96 atoms): 91 s on 8 vCPUs (Intel Xeon).", "HSE06 single points in our DFT code, with a search for lower electronic states (96 atoms): 28 s on one H100."]}